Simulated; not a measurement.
{"formula": "LaTiO3", "space_group": "Pnma", "property": "surface energy and work function", "of": {"face": "(1 0 0)", "termination": "2 O, with La at 0.86 Å beneath it as cut"}, "method": {"name": "r²SCAN on a slab", "program": "dft", "known_error": "In our r²SCAN tests on four faces of Fe and Ni, work functions were 0.25 to 1.0 eV too low, and Fe's mean surface energy matched measurement; other magnets' are untested."}, "notes": ["The slab was started in the crystal's magnetic order, and no other was tried at the face.", "The surface stress is rough: in our test on one face of a metal, it went from 0.8 to 1.9 N/m with the mesh and the thickness.", "The moments are sizes, for each element's outermost atoms, however deep those lie. Each is within a sphere whose radius is about 0.4 of its atom's shortest bond, so a change in that bond at the face changes the value by that alone.", "The cut breaks 18.0 La–O (2.53 to 3.15 Å) and 9.0 Ti–O (2.05 Å) bonds per nm², for the two new faces together.", "The slab's atoms weren't shaken in DFT, so any distortion that orders the orbitals at the face may have been missed. In our tests with a U on six faces whose ions have a choice of orbitals, shaking lowered two surface energies, by 12 and 23%.", "The slab is bare and stoichiometric. A learned potential (PET-OMat) chose its cut and starting positions, from which r²SCAN relaxed it. A reconstruction may have been missed, and no other thickness was tried.", "The remaining notes are on the crystal's structure and ground state.", "Without a U, r²SCAN can turn an insulating oxide or halide with moments into a metal.", "r²SCAN can give a metal moments that are too large, or that the real one lacks, and can choose the wrong order."], "caution": "Some of these results are doubtful; see the notes after them.", "values": {"surface_energy_J_per_m2": 1.22, "work_function_eV": 2.71, "tensile_surface_stress_averaged_over_directions_N_per_m": 2.4, "outer_atoms_move_out_from_slab_middle_A": {"O": -0.23}, "moment_within_spheres_of_topmost_atoms_μB": {"Ti": 0.4}, "their_moment_within_spheres_in_the_crystal_μB": {"Ti": 0.55}}, "structure": {"cell": {"a": 5.603, "b": 7.944, "c": 5.588}, "sites": [["La", "4c", 0.0494, 0.25, 0.4932], ["Ti", "4a", 0, 0, 0], ["O", "4c", 0.4937, 0.25, 0.5763], ["O", "8d", 0.2037, 0.5384, 0.7097]], "relaxed_in": "r²SCAN", "starting_structure": "a measured one from the Crystallography Open Database", "slab": {"atoms": 40, "thickness_A": 11.2, "surface_cell": {"a": 5.59, "b": 7.94, "gamma": 90.0}}}, "ground_state": {"method": "r²SCAN", "program": "dft", "energy_above_hull_meV_per_atom": 0, "magnetic_order": "antiferromagnetic"}, "notes_on_the_results": {"notes": ["The slab has a gap of 0.19 eV, at whose middle the Fermi level is taken.", "In r²SCAN+U (U = 1.4 eV on Ti) the crystal has a gap of 1.05 eV. Here it's relaxed and cut without the U, since our slabs can't be started from the orbitals that it fills with one. The slab's d or f electrons may still have settled in other orbitals than the crystal's, which isn't checked directly."]}, "run_times": {"this_property": ["The learned potential PET-OMat, first guess at the structure, which DFT may not use (20 atoms): 12 s on 4 vCPUs (AMD EPYC).", "The learned potential PET-OMat, screening and relaxations of candidate slabs, 4 runs (at most 96 atoms): from 70 s (1 face) to 5.0 min (12 faces) on 16 vCPUs, summing to 9.7 min.", "r²SCAN relaxation in a fixed cell, 5 runs (40 atoms, spin-polarised, cell with vacuum): from 13 min (35 k-points, 7 steps) to 46 min (35 k-points, 14 steps) on 16 vCPUs, summing to 2.7 h.", "r²SCAN single point, 6 runs (spin-polarised): from 4.3 min (20 atoms, 840 k-points) to 21 min (40 atoms, 100 k-points, cell with vacuum) on 16 vCPUs, summing to 63 min.", "r²SCAN single point with band energies, 2 runs (40 atoms, 70 k-points, spin-polarised, cell with vacuum): 9.0 min (bands at 22 k-points) and 22 min (bands at 29 k-points) on 16 vCPUs.", "Together these used 70 vCPU-hours.", "These runs were for 3 cuts of its faces together."]}}